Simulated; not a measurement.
{"series": "XPS shifts: oxygen vacancies in amorphous In–Ga–Zn oxide (In:Ga:Zn = 3:1:2)", "what_changes": "the site", "about": "These values are gathered from the members' own records, and the series may have further members that aren't given here. A pair of members is compared in the methods that have both. The methods disagree on it if two put it in opposite orders, each by more than any stated margin, and it's otherwise too close to tell if one is within that margin. Signs are counted likewise. A percentage is null where the mean size is within the margin. Agreement between methods doesn't show that they're right.", "quantities": [{"quantity": "the change from the perfect film in the mean initial-state shift of the O within 4 Å of the defect at charge 0, in eV", "methods_and_checks": ["Plane-wave PAW DFT in VASP 6.6.1, with the potentials In_d, Ga_d_GW, Zn, O and H, at 450 eV, in a periodic amorphous cell of about 72 metal atoms, made self-consistent at the one k-point (¼, ¼, ¼). Each run begins with a rough one in PBEsol, which in a charged cell gives a BRMIX warning, as it starts from neutral atoms. Every run is a single point at a structure that r²SCAN relaxed in our DFT code, in a cell that a learned potential had quenched. A defect's structure is a minimum from a search about one site. It needn't be the lowest there, nor its charge the stable one. The cell has one defect for about 100 O, and a uniform background cancels any charge. Its O are matched to the perfect film's by the least movement, which also names any vacant site, and a distance from the defect is from the nearest of that site and its H. r²SCAN and LAK are meta-GGAs, and HSE06 is a screened hybrid. A shift is a core electron's binding energy, as XPS sees it, less its element's mean in the perfect cell. An initial-state shift has no hole, and is that of the depth of r²SCAN's 1s level, for the metals too. A shift with the hole comes from the cost in total energy of taking an electron from one atom's O 1s, In 3d, Ga 2p or Zn 2p shell and out of the cell, while the valence electrons relax, without spin, and the atoms and the other core electrons are held. That cost less the 1s level's depth is set against its mean over eight O, or two atoms of that metal, drawn at random from the perfect cell, and the difference is added to the initial-state shift. A defect's cell is aligned with the perfect one on the levels of the half of the atoms that lie furthest from the defect. The atoms described are any hydroxyl's O, the nearest metal to any H on metal and, where electrons are trapped, the nearby metal or pair of metals whose spheres gain most s electrons in r²SCAN. Beside an H, those must also match the metals that hold the electrons in our DFT code. If that leaves no O or no metal, the most changed one is added, which is that within 4 Å whose 1s level the defect moves most, up or down. In, Ga and Zn count as bonded to O within 2.65, 2.35 and 2.5 Å, and to H within 2.45, 2.2 and 2.25, and H to O within 1.3. An initial-state shift can have the wrong sign beside a defect: in our first 450 or so defects, r²SCAN's hole added 0.4 to 1.0 eV at a hydroxyl, and took 0.3 to 1.0 eV from a metal with trapped electrons, 0.2 ± 0.1 from a hydride's metal and 0.1 ± 0.2 from an O beside a vacancy. Beside a charged defect that was alone, with no free carriers, the shifts would be roughly 0.2 eV higher for each positive charge and lower for each negative one, which can be 100% of them, and that isn't added. The few drawn atoms leave the zero of the shifts with a hole unsure by about 0.04 eV, or 8% of a shift of 0.5 eV. In five defects' cells, a cutoff of 600 eV or four k-points moved r²SCAN's shifts by at most 0.01 eV, or 2% of their mean size. Between gases, such shifts were within about 5% of those of PySCF with all electrons, though each metal had only two or three gases. No larger cell was tried, and no second code has repeated a film. Against hydroxyls' measured O 1s shifts in eight crystalline hydroxides and oxyhydroxides, r²SCAN's were 14% (0.16 eV) off on average, mostly too small, which passes our bar of 25%. LAK's and HSE06's were 12% off. In amorphous InGaZnO₄, ZnGa₂O₄ and ZnAl₂O₄, seven separations of O 1s from a metal's line, less the same in that metal's own oxide, were 92% (0.23 eV) off in r²SCAN, which misses that bar, though the sources themselves scatter by 0.1 to 0.3 eV. The shifts of metal–metal bonds in GaSe and InSe had the right sign and were 33% too small, but are too few for a test. No shift at a vacancy or a hydride was checked."], "members": [{"member": "cell 1, site 101", "note": "Its form is shallow in r²SCAN, and may ionise in a larger cell.", "r²SCAN": -0.07}, {"member": "cell 1, site 120", "note": "Its form is shallow in r²SCAN, and may ionise in a larger cell."}, {"member": "cell 1, site 154", "r²SCAN": 0.06}, {"member": "cell 2, site 140", "note": "Its form is shallow in r²SCAN, and may ionise in a larger cell.", "r²SCAN": 0.1}, {"member": "cell 2, site 143", "note": "Its form leaves a lasting rearrangement of the film.", "r²SCAN": 0.06}, {"member": "cell 2, site 145", "note": "Its form is shallow in r²SCAN, and may ionise in a larger cell.", "r²SCAN": 0.01}, {"member": "cell 2, site 148", "note": "Its form is shallow in r²SCAN, and may ionise in a larger cell. Its form leaves a lasting rearrangement of the film.", "r²SCAN": -0.22}, {"member": "cell 3, site 132", "r²SCAN": 0.04}, {"member": "cell 3, site 135", "r²SCAN": -0.09}, {"member": "cell 3, site 78", "r²SCAN": 0.07}, {"member": "cell 3, site 82", "r²SCAN": 0.02}, {"member": "cell 4, site 139", "note": "Its form leaves a lasting rearrangement of the film.", "r²SCAN": 0.08}, {"member": "cell 4, site 155", "note": "Its form is shallow in r²SCAN, and may ionise in a larger cell.", "r²SCAN": -0.06}, {"member": "cell 4, site 73", "note": "Its form leaves a lasting rearrangement of the film.", "r²SCAN": 0.01}, {"member": "cell 5, site 165"}, {"member": "cell 5, site 79", "note": "Its form is shallow in r²SCAN, and may ionise in a larger cell."}, {"member": "cell 5, site 82", "r²SCAN": 0.06}, {"member": "cell 5, site 86", "note": "Its form leaves a lasting rearrangement of the film."}, {"member": "cell 6, site 148", "r²SCAN": 0.02}, {"member": "cell 6, site 90", "r²SCAN": 0.0}, {"member": "cell 7, site 103", "note": "Its form leaves a lasting rearrangement of the film."}, {"member": "cell 7, site 112", "note": "Its form is shallow in r²SCAN, and may ionise in a larger cell."}, {"member": "cell 7, site 147", "r²SCAN": -0.04}, {"member": "cell 7, site 76", "r²SCAN": -0.09}]}, {"quantity": "the change from the perfect film in the number of the cell's O with an initial-state shift of over +0.8 eV at charge 0", "methods_and_checks": ["Plane-wave PAW DFT in VASP 6.6.1, with the potentials In_d, Ga_d_GW, Zn, O and H, at 450 eV, in a periodic amorphous cell of about 72 metal atoms, made self-consistent at the one k-point (¼, ¼, ¼). Each run begins with a rough one in PBEsol, which in a charged cell gives a BRMIX warning, as it starts from neutral atoms. Every run is a single point at a structure that r²SCAN relaxed in our DFT code, in a cell that a learned potential had quenched. A defect's structure is a minimum from a search about one site. It needn't be the lowest there, nor its charge the stable one. The cell has one defect for about 100 O, and a uniform background cancels any charge. Its O are matched to the perfect film's by the least movement, which also names any vacant site, and a distance from the defect is from the nearest of that site and its H. r²SCAN and LAK are meta-GGAs, and HSE06 is a screened hybrid. A shift is a core electron's binding energy, as XPS sees it, less its element's mean in the perfect cell. An initial-state shift has no hole, and is that of the depth of r²SCAN's 1s level, for the metals too. A shift with the hole comes from the cost in total energy of taking an electron from one atom's O 1s, In 3d, Ga 2p or Zn 2p shell and out of the cell, while the valence electrons relax, without spin, and the atoms and the other core electrons are held. That cost less the 1s level's depth is set against its mean over eight O, or two atoms of that metal, drawn at random from the perfect cell, and the difference is added to the initial-state shift. A defect's cell is aligned with the perfect one on the levels of the half of the atoms that lie furthest from the defect. The atoms described are any hydroxyl's O, the nearest metal to any H on metal and, where electrons are trapped, the nearby metal or pair of metals whose spheres gain most s electrons in r²SCAN. Beside an H, those must also match the metals that hold the electrons in our DFT code. If that leaves no O or no metal, the most changed one is added, which is that within 4 Å whose 1s level the defect moves most, up or down. In, Ga and Zn count as bonded to O within 2.65, 2.35 and 2.5 Å, and to H within 2.45, 2.2 and 2.25, and H to O within 1.3. An initial-state shift can have the wrong sign beside a defect: in our first 450 or so defects, r²SCAN's hole added 0.4 to 1.0 eV at a hydroxyl, and took 0.3 to 1.0 eV from a metal with trapped electrons, 0.2 ± 0.1 from a hydride's metal and 0.1 ± 0.2 from an O beside a vacancy. Beside a charged defect that was alone, with no free carriers, the shifts would be roughly 0.2 eV higher for each positive charge and lower for each negative one, which can be 100% of them, and that isn't added. The few drawn atoms leave the zero of the shifts with a hole unsure by about 0.04 eV, or 8% of a shift of 0.5 eV. In five defects' cells, a cutoff of 600 eV or four k-points moved r²SCAN's shifts by at most 0.01 eV, or 2% of their mean size. Between gases, such shifts were within about 5% of those of PySCF with all electrons, though each metal had only two or three gases. No larger cell was tried, and no second code has repeated a film. Against hydroxyls' measured O 1s shifts in eight crystalline hydroxides and oxyhydroxides, r²SCAN's were 14% (0.16 eV) off on average, mostly too small, which passes our bar of 25%. LAK's and HSE06's were 12% off. In amorphous InGaZnO₄, ZnGa₂O₄ and ZnAl₂O₄, seven separations of O 1s from a metal's line, less the same in that metal's own oxide, were 92% (0.23 eV) off in r²SCAN, which misses that bar, though the sources themselves scatter by 0.1 to 0.3 eV. The shifts of metal–metal bonds in GaSe and InSe had the right sign and were 33% too small, but are too few for a test. No shift at a vacancy or a hydride was checked."], "members": [{"member": "cell 1, site 101", "note": "Its form is shallow in r²SCAN, and may ionise in a larger cell.", "r²SCAN": -1.0}, {"member": "cell 1, site 120", "note": "Its form is shallow in r²SCAN, and may ionise in a larger cell.", "r²SCAN": 0.0}, {"member": "cell 1, site 154", "r²SCAN": 0.0}, {"member": "cell 2, site 140", "note": "Its form is shallow in r²SCAN, and may ionise in a larger cell.", "r²SCAN": 0.0}, {"member": "cell 2, site 143", "note": "Its form leaves a lasting rearrangement of the film.", "r²SCAN": 0.0}, {"member": "cell 2, site 145", "note": "Its form is shallow in r²SCAN, and may ionise in a larger cell.", "r²SCAN": 0.0}, {"member": "cell 2, site 148", "note": "Its form is shallow in r²SCAN, and may ionise in a larger cell. Its form leaves a lasting rearrangement of the film.", "r²SCAN": -1.0}, {"member": "cell 3, site 132", "r²SCAN": -1.0}, {"member": "cell 3, site 135", "r²SCAN": -2.0}, {"member": "cell 3, site 78", "r²SCAN": 0.0}, {"member": "cell 3, site 82", "r²SCAN": -1.0}, {"member": "cell 4, site 139", "note": "Its form leaves a lasting rearrangement of the film.", "r²SCAN": -1.0}, {"member": "cell 4, site 155", "note": "Its form is shallow in r²SCAN, and may ionise in a larger cell.", "r²SCAN": -1.0}, {"member": "cell 4, site 73", "note": "Its form leaves a lasting rearrangement of the film.", "r²SCAN": 0.0}, {"member": "cell 5, site 165", "r²SCAN": 0.0}, {"member": "cell 5, site 79", "note": "Its form is shallow in r²SCAN, and may ionise in a larger cell.", "r²SCAN": 0.0}, {"member": "cell 5, site 82", "r²SCAN": 1.0}, {"member": "cell 5, site 86", "note": "Its form leaves a lasting rearrangement of the film.", "r²SCAN": 1.0}, {"member": "cell 6, site 148", "r²SCAN": -1.0}, {"member": "cell 6, site 90", "r²SCAN": -1.0}, {"member": "cell 7, site 103", "note": "Its form leaves a lasting rearrangement of the film.", "r²SCAN": 1.0}, {"member": "cell 7, site 112", "note": "Its form is shallow in r²SCAN, and may ionise in a larger cell.", "r²SCAN": 0.0}, {"member": "cell 7, site 147", "r²SCAN": 0.0}, {"member": "cell 7, site 76", "r²SCAN": -1.0}]}, {"quantity": "the change from the perfect film in the mean initial-state shift of the O within 4 Å of the defect at charge +2, in eV", "methods_and_checks": ["Plane-wave PAW DFT in VASP 6.6.1, with the potentials In_d, Ga_d_GW, Zn, O and H, at 450 eV, in a periodic amorphous cell of about 72 metal atoms, made self-consistent at the one k-point (¼, ¼, ¼). Each run begins with a rough one in PBEsol, which in a charged cell gives a BRMIX warning, as it starts from neutral atoms. Every run is a single point at a structure that r²SCAN relaxed in our DFT code, in a cell that a learned potential had quenched. A defect's structure is a minimum from a search about one site. It needn't be the lowest there, nor its charge the stable one. The cell has one defect for about 100 O, and a uniform background cancels any charge. Its O are matched to the perfect film's by the least movement, which also names any vacant site, and a distance from the defect is from the nearest of that site and its H. r²SCAN and LAK are meta-GGAs, and HSE06 is a screened hybrid. A shift is a core electron's binding energy, as XPS sees it, less its element's mean in the perfect cell. An initial-state shift has no hole, and is that of the depth of r²SCAN's 1s level, for the metals too. A shift with the hole comes from the cost in total energy of taking an electron from one atom's O 1s, In 3d, Ga 2p or Zn 2p shell and out of the cell, while the valence electrons relax, without spin, and the atoms and the other core electrons are held. That cost less the 1s level's depth is set against its mean over eight O, or two atoms of that metal, drawn at random from the perfect cell, and the difference is added to the initial-state shift. A defect's cell is aligned with the perfect one on the levels of the half of the atoms that lie furthest from the defect. The atoms described are any hydroxyl's O, the nearest metal to any H on metal and, where electrons are trapped, the nearby metal or pair of metals whose spheres gain most s electrons in r²SCAN. Beside an H, those must also match the metals that hold the electrons in our DFT code. If that leaves no O or no metal, the most changed one is added, which is that within 4 Å whose 1s level the defect moves most, up or down. In, Ga and Zn count as bonded to O within 2.65, 2.35 and 2.5 Å, and to H within 2.45, 2.2 and 2.25, and H to O within 1.3. An initial-state shift can have the wrong sign beside a defect: in our first 450 or so defects, r²SCAN's hole added 0.4 to 1.0 eV at a hydroxyl, and took 0.3 to 1.0 eV from a metal with trapped electrons, 0.2 ± 0.1 from a hydride's metal and 0.1 ± 0.2 from an O beside a vacancy. Beside a charged defect that was alone, with no free carriers, the shifts would be roughly 0.2 eV higher for each positive charge and lower for each negative one, which can be 100% of them, and that isn't added. The few drawn atoms leave the zero of the shifts with a hole unsure by about 0.04 eV, or 8% of a shift of 0.5 eV. In five defects' cells, a cutoff of 600 eV or four k-points moved r²SCAN's shifts by at most 0.01 eV, or 2% of their mean size. Between gases, such shifts were within about 5% of those of PySCF with all electrons, though each metal had only two or three gases. No larger cell was tried, and no second code has repeated a film. Against hydroxyls' measured O 1s shifts in eight crystalline hydroxides and oxyhydroxides, r²SCAN's were 14% (0.16 eV) off on average, mostly too small, which passes our bar of 25%. LAK's and HSE06's were 12% off. In amorphous InGaZnO₄, ZnGa₂O₄ and ZnAl₂O₄, seven separations of O 1s from a metal's line, less the same in that metal's own oxide, were 92% (0.23 eV) off in r²SCAN, which misses that bar, though the sources themselves scatter by 0.1 to 0.3 eV. The shifts of metal–metal bonds in GaSe and InSe had the right sign and were 33% too small, but are too few for a test. No shift at a vacancy or a hydride was checked."], "members": [{"member": "cell 1, site 101", "note": "Its form lies over another that a wider search found at its site."}, {"member": "cell 1, site 120", "r²SCAN": 0.24}, {"member": "cell 1, site 154", "r²SCAN": 0.06}, {"member": "cell 1, site 99", "r²SCAN": 0.34}, {"member": "cell 2, site 140", "note": "Its form leaves a lasting rearrangement of the film. Its form lies over another that a wider search found at its site.", "r²SCAN": 0.24}, {"member": "cell 2, site 140, from a later search", "note": "Its form leaves a lasting rearrangement of the film."}, {"member": "cell 2, site 143", "note": "Its form leaves a lasting rearrangement of the film."}, {"member": "cell 2, site 145"}, {"member": "cell 2, site 148", "note": "Its form leaves a lasting rearrangement of the film.", "r²SCAN": -0.03}, {"member": "cell 3, site 132", "r²SCAN": 0.1}, {"member": "cell 3, site 135"}, {"member": "cell 3, site 78", "r²SCAN": 0.2}, {"member": "cell 3, site 82"}, {"member": "cell 4, site 103", "r²SCAN": 0.2}, {"member": "cell 4, site 139", "note": "Its form leaves a lasting rearrangement of the film."}, {"member": "cell 4, site 155", "r²SCAN": -0.05}, {"member": "cell 4, site 73", "note": "Its form leaves a lasting rearrangement of the film.", "r²SCAN": 0.06}, {"member": "cell 5, site 165", "note": "Its form leaves a lasting rearrangement of the film.", "r²SCAN": -0.05}, {"member": "cell 5, site 79", "r²SCAN": 0.35}, {"member": "cell 5, site 82", "r²SCAN": 0.19}, {"member": "cell 5, site 86", "note": "Its form leaves a lasting rearrangement of the film.", "r²SCAN": 0.08}, {"member": "cell 6, site 148", "r²SCAN": 0.39}, {"member": "cell 6, site 90", "r²SCAN": -0.06}, {"member": "cell 6, site 94", "note": "Its form leaves a lasting rearrangement of the film.", "r²SCAN": 0.35}, {"member": "cell 6, site 99", "r²SCAN": 0.35}, {"member": "cell 7, site 103", "r²SCAN": 0.38}, {"member": "cell 7, site 112"}, {"member": "cell 7, site 147", "note": "Its form relaxes to another structure in HSE06."}, {"member": "cell 7, site 76", "note": "Its form leaves a lasting rearrangement of the film."}]}, {"quantity": "the change from the perfect film in the number of the cell's O with an initial-state shift of over +0.8 eV at charge +2", "methods_and_checks": ["Plane-wave PAW DFT in VASP 6.6.1, with the potentials In_d, Ga_d_GW, Zn, O and H, at 450 eV, in a periodic amorphous cell of about 72 metal atoms, made self-consistent at the one k-point (¼, ¼, ¼). Each run begins with a rough one in PBEsol, which in a charged cell gives a BRMIX warning, as it starts from neutral atoms. Every run is a single point at a structure that r²SCAN relaxed in our DFT code, in a cell that a learned potential had quenched. A defect's structure is a minimum from a search about one site. It needn't be the lowest there, nor its charge the stable one. The cell has one defect for about 100 O, and a uniform background cancels any charge. Its O are matched to the perfect film's by the least movement, which also names any vacant site, and a distance from the defect is from the nearest of that site and its H. r²SCAN and LAK are meta-GGAs, and HSE06 is a screened hybrid. A shift is a core electron's binding energy, as XPS sees it, less its element's mean in the perfect cell. An initial-state shift has no hole, and is that of the depth of r²SCAN's 1s level, for the metals too. A shift with the hole comes from the cost in total energy of taking an electron from one atom's O 1s, In 3d, Ga 2p or Zn 2p shell and out of the cell, while the valence electrons relax, without spin, and the atoms and the other core electrons are held. That cost less the 1s level's depth is set against its mean over eight O, or two atoms of that metal, drawn at random from the perfect cell, and the difference is added to the initial-state shift. A defect's cell is aligned with the perfect one on the levels of the half of the atoms that lie furthest from the defect. The atoms described are any hydroxyl's O, the nearest metal to any H on metal and, where electrons are trapped, the nearby metal or pair of metals whose spheres gain most s electrons in r²SCAN. Beside an H, those must also match the metals that hold the electrons in our DFT code. If that leaves no O or no metal, the most changed one is added, which is that within 4 Å whose 1s level the defect moves most, up or down. In, Ga and Zn count as bonded to O within 2.65, 2.35 and 2.5 Å, and to H within 2.45, 2.2 and 2.25, and H to O within 1.3. An initial-state shift can have the wrong sign beside a defect: in our first 450 or so defects, r²SCAN's hole added 0.4 to 1.0 eV at a hydroxyl, and took 0.3 to 1.0 eV from a metal with trapped electrons, 0.2 ± 0.1 from a hydride's metal and 0.1 ± 0.2 from an O beside a vacancy. Beside a charged defect that was alone, with no free carriers, the shifts would be roughly 0.2 eV higher for each positive charge and lower for each negative one, which can be 100% of them, and that isn't added. The few drawn atoms leave the zero of the shifts with a hole unsure by about 0.04 eV, or 8% of a shift of 0.5 eV. In five defects' cells, a cutoff of 600 eV or four k-points moved r²SCAN's shifts by at most 0.01 eV, or 2% of their mean size. Between gases, such shifts were within about 5% of those of PySCF with all electrons, though each metal had only two or three gases. No larger cell was tried, and no second code has repeated a film. Against hydroxyls' measured O 1s shifts in eight crystalline hydroxides and oxyhydroxides, r²SCAN's were 14% (0.16 eV) off on average, mostly too small, which passes our bar of 25%. LAK's and HSE06's were 12% off. In amorphous InGaZnO₄, ZnGa₂O₄ and ZnAl₂O₄, seven separations of O 1s from a metal's line, less the same in that metal's own oxide, were 92% (0.23 eV) off in r²SCAN, which misses that bar, though the sources themselves scatter by 0.1 to 0.3 eV. The shifts of metal–metal bonds in GaSe and InSe had the right sign and were 33% too small, but are too few for a test. No shift at a vacancy or a hydride was checked."], "members": [{"member": "cell 1, site 101", "note": "Its form lies over another that a wider search found at its site.", "r²SCAN": -1.0}, {"member": "cell 1, site 120", "r²SCAN": -1.0}, {"member": "cell 1, site 154", "r²SCAN": 1.0}, {"member": "cell 1, site 99", "r²SCAN": 0.0}, {"member": "cell 2, site 140", "note": "Its form leaves a lasting rearrangement of the film. Its form lies over another that a wider search found at its site.", "r²SCAN": 0.0}, {"member": "cell 2, site 140, from a later search", "note": "Its form leaves a lasting rearrangement of the film.", "r²SCAN": 0.0}, {"member": "cell 2, site 143", "note": "Its form leaves a lasting rearrangement of the film.", "r²SCAN": 0.0}, {"member": "cell 2, site 145", "r²SCAN": -1.0}, {"member": "cell 2, site 148", "note": "Its form leaves a lasting rearrangement of the film.", "r²SCAN": -1.0}, {"member": "cell 3, site 132", "r²SCAN": -1.0}, {"member": "cell 3, site 135", "r²SCAN": -1.0}, {"member": "cell 3, site 78", "r²SCAN": 3.0}, {"member": "cell 3, site 82", "r²SCAN": 1.0}, {"member": "cell 4, site 103", "r²SCAN": -1.0}, {"member": "cell 4, site 139", "note": "Its form leaves a lasting rearrangement of the film.", "r²SCAN": -2.0}, {"member": "cell 4, site 155", "r²SCAN": 0.0}, {"member": "cell 4, site 73", "note": "Its form leaves a lasting rearrangement of the film.", "r²SCAN": 0.0}, {"member": "cell 5, site 165", "note": "Its form leaves a lasting rearrangement of the film.", "r²SCAN": 0.0}, {"member": "cell 5, site 79", "r²SCAN": 1.0}, {"member": "cell 5, site 82", "r²SCAN": 0.0}, {"member": "cell 5, site 86", "note": "Its form leaves a lasting rearrangement of the film.", "r²SCAN": 2.0}, {"member": "cell 6, site 148", "r²SCAN": 2.0}, {"member": "cell 6, site 90", "r²SCAN": 0.0}, {"member": "cell 6, site 94", "note": "Its form leaves a lasting rearrangement of the film.", "r²SCAN": 1.0}, {"member": "cell 6, site 99", "r²SCAN": 3.0}, {"member": "cell 7, site 103", "r²SCAN": 2.0}, {"member": "cell 7, site 112", "r²SCAN": 1.0}, {"member": "cell 7, site 147", "note": "Its form relaxes to another structure in HSE06.", "r²SCAN": 2.0}, {"member": "cell 7, site 76", "note": "Its form leaves a lasting rearrangement of the film.", "r²SCAN": 0.0}]}, {"quantity": "the In 3d shift of a metal with a share of the trapped electrons at charge 0, with the hole, in eV", "methods_and_checks": ["Plane-wave PAW DFT in VASP 6.6.1, with the potentials In_d, Ga_d_GW, Zn, O and H, at 450 eV, in a periodic amorphous cell of about 72 metal atoms, made self-consistent at the one k-point (¼, ¼, ¼). Each run begins with a rough one in PBEsol, which in a charged cell gives a BRMIX warning, as it starts from neutral atoms. Every run is a single point at a structure that r²SCAN relaxed in our DFT code, in a cell that a learned potential had quenched. A defect's structure is a minimum from a search about one site. It needn't be the lowest there, nor its charge the stable one. The cell has one defect for about 100 O, and a uniform background cancels any charge. Its O are matched to the perfect film's by the least movement, which also names any vacant site, and a distance from the defect is from the nearest of that site and its H. r²SCAN and LAK are meta-GGAs, and HSE06 is a screened hybrid. A shift is a core electron's binding energy, as XPS sees it, less its element's mean in the perfect cell. An initial-state shift has no hole, and is that of the depth of r²SCAN's 1s level, for the metals too. A shift with the hole comes from the cost in total energy of taking an electron from one atom's O 1s, In 3d, Ga 2p or Zn 2p shell and out of the cell, while the valence electrons relax, without spin, and the atoms and the other core electrons are held. That cost less the 1s level's depth is set against its mean over eight O, or two atoms of that metal, drawn at random from the perfect cell, and the difference is added to the initial-state shift. A defect's cell is aligned with the perfect one on the levels of the half of the atoms that lie furthest from the defect. The atoms described are any hydroxyl's O, the nearest metal to any H on metal and, where electrons are trapped, the nearby metal or pair of metals whose spheres gain most s electrons in r²SCAN. Beside an H, those must also match the metals that hold the electrons in our DFT code. If that leaves no O or no metal, the most changed one is added, which is that within 4 Å whose 1s level the defect moves most, up or down. In, Ga and Zn count as bonded to O within 2.65, 2.35 and 2.5 Å, and to H within 2.45, 2.2 and 2.25, and H to O within 1.3. An initial-state shift can have the wrong sign beside a defect: in our first 450 or so defects, r²SCAN's hole added 0.4 to 1.0 eV at a hydroxyl, and took 0.3 to 1.0 eV from a metal with trapped electrons, 0.2 ± 0.1 from a hydride's metal and 0.1 ± 0.2 from an O beside a vacancy. Beside a charged defect that was alone, with no free carriers, the shifts would be roughly 0.2 eV higher for each positive charge and lower for each negative one, which can be 100% of them, and that isn't added. The few drawn atoms leave the zero of the shifts with a hole unsure by about 0.04 eV, or 8% of a shift of 0.5 eV. In five defects' cells, a cutoff of 600 eV or four k-points moved r²SCAN's shifts by at most 0.01 eV, or 2% of their mean size. Between gases, such shifts were within about 5% of those of PySCF with all electrons, though each metal had only two or three gases. No larger cell was tried, and no second code has repeated a film. Against hydroxyls' measured O 1s shifts in eight crystalline hydroxides and oxyhydroxides, r²SCAN's were 14% (0.16 eV) off on average, mostly too small, which passes our bar of 25%. LAK's and HSE06's were 12% off. In amorphous InGaZnO₄, ZnGa₂O₄ and ZnAl₂O₄, seven separations of O 1s from a metal's line, less the same in that metal's own oxide, were 92% (0.23 eV) off in r²SCAN, which misses that bar, though the sources themselves scatter by 0.1 to 0.3 eV. The shifts of metal–metal bonds in GaSe and InSe had the right sign and were 33% too small, but are too few for a test. No shift at a vacancy or a hydride was checked."], "members": [{"note": "Its form is shallow in r²SCAN, and may ionise in a larger cell.", "r²SCAN": -0.76, "LAK": -0.81, "HSE06": -0.86}, {"note": "Its form is shallow in r²SCAN, and may ionise in a larger cell.", "r²SCAN": -0.63, "LAK": -0.68, "HSE06": -0.71}, {"member": "cell 1, site 120, In 34 (4 O)", "note": "Its form is shallow in r²SCAN, and may ionise in a larger cell.", "r²SCAN": -0.54, "LAK": -0.56, "HSE06": -0.68}, {"member": "cell 2, site 140, In 0 (3 O)", "note": "Its form is shallow in r²SCAN, and may ionise in a larger cell.", "r²SCAN": -0.64, "LAK": -0.66, "HSE06": -0.74}, {"note": "Its form leaves a lasting rearrangement of the film.", "r²SCAN": -0.45, "LAK": -0.44}, {"note": "Its form is shallow in r²SCAN, and may ionise in a larger cell.", "r²SCAN": -0.48, "LAK": -0.45, "HSE06": -0.56}, {"member": "cell 2, site 148, In 11 (4 O)", "note": "Its form is shallow in r²SCAN, and may ionise in a larger cell. Its form leaves a lasting rearrangement of the film.", "r²SCAN": -0.38, "LAK": -0.38, "HSE06": -0.46}, {"member": "cell 2, site 148, In 6 (5 O)", "note": "Its form is shallow in r²SCAN, and may ionise in a larger cell. Its form leaves a lasting rearrangement of the film.", "r²SCAN": -0.31, "LAK": -0.33, "HSE06": -0.37}, {"member": "cell 3, site 135, In 14 (4 O)", "r²SCAN": 0.03, "LAK": 0.05, "HSE06": 0.02}, {"member": "cell 3, site 78, In 32 (5 O)", "r²SCAN": -0.48, "LAK": -0.5, "HSE06": -0.57}, {"member": "cell 3, site 82, In 19 (5 O)", "r²SCAN": -0.08, "LAK": -0.08, "HSE06": -0.1}, {"member": "cell 3, site 82, In 26 (5 O)", "r²SCAN": -0.39, "LAK": -0.39, "HSE06": -0.42}, {"note": "Its form leaves a lasting rearrangement of the film.", "r²SCAN": 0.03, "LAK": 0.0, "HSE06": -0.01}, {"member": "cell 4, site 155, In 8 (4 O)", "note": "Its form is shallow in r²SCAN, and may ionise in a larger cell.", "LAK": -0.5, "HSE06": -0.67}, {"member": "cell 4, site 73, In 24 (3 O)", "note": "Its form leaves a lasting rearrangement of the film.", "r²SCAN": -0.22, "LAK": -0.22, "HSE06": -0.24}, {"member": "cell 4, site 73, In 3 (5 O)", "note": "Its form leaves a lasting rearrangement of the film.", "r²SCAN": -0.3, "LAK": -0.33, "HSE06": -0.35}, {"r²SCAN": -0.22, "LAK": -0.2, "HSE06": -0.27}, {"member": "cell 5, site 79, In 8 (3 O)", "note": "Its form is shallow in r²SCAN, and may ionise in a larger cell.", "r²SCAN": -0.55, "LAK": -0.55, "HSE06": -0.71}, {"member": "cell 5, site 82, In 13 (5 O)", "LAK": -0.22, "HSE06": -0.26}, {"member": "cell 5, site 82, In 25 (4 O)", "r²SCAN": -0.25, "LAK": -0.26, "HSE06": -0.29}, {"member": "cell 5, site 86, In 10 (4 O)", "note": "Its form leaves a lasting rearrangement of the film.", "r²SCAN": -0.66, "LAK": -0.67, "HSE06": -0.75}, {"member": "cell 6, site 148, In 10 (5 O)", "r²SCAN": -0.02, "LAK": 0.03, "HSE06": -0.05}, {"member": "cell 6, site 90, In 26 (4 O)", "r²SCAN": -0.2, "HSE06": -0.22}, {"member": "cell 6, site 90, In 9 (4 O)", "r²SCAN": -0.33, "LAK": -0.35, "HSE06": -0.34}, {"note": "Its form leaves a lasting rearrangement of the film.", "r²SCAN": -0.19, "HSE06": -0.27}, {"note": "Its form leaves a lasting rearrangement of the film.", "r²SCAN": -0.41, "LAK": -0.46, "HSE06": -0.49}, {"member": "cell 7, site 112, In 22 (5 O)", "note": "Its form is shallow in r²SCAN, and may ionise in a larger cell.", "r²SCAN": -0.26, "HSE06": -0.33}, {"member": "cell 7, site 112, In 3 (3 O)", "note": "Its form is shallow in r²SCAN, and may ionise in a larger cell.", "r²SCAN": -0.2, "LAK": -0.23, "HSE06": -0.25}, {"r²SCAN": -0.25, "LAK": -0.27, "HSE06": -0.3}, {"r²SCAN": -0.23, "LAK": -0.26, "HSE06": -0.27}, {"member": "cell 7, site 76, In 0 (4 O)", "r²SCAN": -0.61, "LAK": -0.66, "HSE06": -0.67}]}, {"quantity": "the O 1s shift of the most changed O within 4 Å at charge 0, with the hole, in eV", "methods_and_checks": ["Plane-wave PAW DFT in VASP 6.6.1, with the potentials In_d, Ga_d_GW, Zn, O and H, at 450 eV, in a periodic amorphous cell of about 72 metal atoms, made self-consistent at the one k-point (¼, ¼, ¼). Each run begins with a rough one in PBEsol, which in a charged cell gives a BRMIX warning, as it starts from neutral atoms. Every run is a single point at a structure that r²SCAN relaxed in our DFT code, in a cell that a learned potential had quenched. A defect's structure is a minimum from a search about one site. It needn't be the lowest there, nor its charge the stable one. The cell has one defect for about 100 O, and a uniform background cancels any charge. Its O are matched to the perfect film's by the least movement, which also names any vacant site, and a distance from the defect is from the nearest of that site and its H. r²SCAN and LAK are meta-GGAs, and HSE06 is a screened hybrid. A shift is a core electron's binding energy, as XPS sees it, less its element's mean in the perfect cell. An initial-state shift has no hole, and is that of the depth of r²SCAN's 1s level, for the metals too. A shift with the hole comes from the cost in total energy of taking an electron from one atom's O 1s, In 3d, Ga 2p or Zn 2p shell and out of the cell, while the valence electrons relax, without spin, and the atoms and the other core electrons are held. That cost less the 1s level's depth is set against its mean over eight O, or two atoms of that metal, drawn at random from the perfect cell, and the difference is added to the initial-state shift. A defect's cell is aligned with the perfect one on the levels of the half of the atoms that lie furthest from the defect. The atoms described are any hydroxyl's O, the nearest metal to any H on metal and, where electrons are trapped, the nearby metal or pair of metals whose spheres gain most s electrons in r²SCAN. Beside an H, those must also match the metals that hold the electrons in our DFT code. If that leaves no O or no metal, the most changed one is added, which is that within 4 Å whose 1s level the defect moves most, up or down. In, Ga and Zn count as bonded to O within 2.65, 2.35 and 2.5 Å, and to H within 2.45, 2.2 and 2.25, and H to O within 1.3. An initial-state shift can have the wrong sign beside a defect: in our first 450 or so defects, r²SCAN's hole added 0.4 to 1.0 eV at a hydroxyl, and took 0.3 to 1.0 eV from a metal with trapped electrons, 0.2 ± 0.1 from a hydride's metal and 0.1 ± 0.2 from an O beside a vacancy. Beside a charged defect that was alone, with no free carriers, the shifts would be roughly 0.2 eV higher for each positive charge and lower for each negative one, which can be 100% of them, and that isn't added. The few drawn atoms leave the zero of the shifts with a hole unsure by about 0.04 eV, or 8% of a shift of 0.5 eV. In five defects' cells, a cutoff of 600 eV or four k-points moved r²SCAN's shifts by at most 0.01 eV, or 2% of their mean size. Between gases, such shifts were within about 5% of those of PySCF with all electrons, though each metal had only two or three gases. No larger cell was tried, and no second code has repeated a film. Against hydroxyls' measured O 1s shifts in eight crystalline hydroxides and oxyhydroxides, r²SCAN's were 14% (0.16 eV) off on average, mostly too small, which passes our bar of 25%. LAK's and HSE06's were 12% off. In amorphous InGaZnO₄, ZnGa₂O₄ and ZnAl₂O₄, seven separations of O 1s from a metal's line, less the same in that metal's own oxide, were 92% (0.23 eV) off in r²SCAN, which misses that bar, though the sources themselves scatter by 0.1 to 0.3 eV. The shifts of metal–metal bonds in GaSe and InSe had the right sign and were 33% too small, but are too few for a test. No shift at a vacancy or a hydride was checked."], "members": [{"note": "Its form is shallow in r²SCAN, and may ionise in a larger cell.", "r²SCAN": -0.46}, {"member": "cell 1, site 120, O 107 (InZn3)", "note": "Its form is shallow in r²SCAN, and may ionise in a larger cell.", "r²SCAN": 0.3, "LAK": 0.24, "HSE06": 0.26}, {"member": "cell 1, site 154, O 96 (In2Ga)", "LAK": 0.25, "HSE06": 0.22}, {"member": "cell 2, site 140, O 78 (In2Ga2)", "note": "Its form is shallow in r²SCAN, and may ionise in a larger cell.", "LAK": 0.26, "HSE06": 0.27}, {"note": "Its form leaves a lasting rearrangement of the film.", "r²SCAN": -0.48, "HSE06": -0.5}, {"note": "Its form is shallow in r²SCAN, and may ionise in a larger cell.", "HSE06": -0.56}, {"member": "cell 2, site 148, O 91 (InGaZn2)", "note": "Its form is shallow in r²SCAN, and may ionise in a larger cell. Its form leaves a lasting rearrangement of the film."}, {"r²SCAN": 0.24, "HSE06": 0.2}, {"member": "cell 3, site 135, O 106 (InGaZn2)", "r²SCAN": 0.41, "LAK": 0.41, "HSE06": 0.38}, {"member": "cell 3, site 78, O 109 (InGaZn2)", "r²SCAN": 0.03, "LAK": 0.0, "HSE06": -0.01}, {"member": "cell 3, site 82, O 124 (In4)", "r²SCAN": -0.03, "LAK": -0.03, "HSE06": -0.01}, {"note": "Its form leaves a lasting rearrangement of the film.", "r²SCAN": 0.61, "HSE06": 0.6}, {"member": "cell 4, site 155, O 123 (In3Ga)", "note": "Its form is shallow in r²SCAN, and may ionise in a larger cell.", "r²SCAN": 0.02, "LAK": -0.01, "HSE06": -0.04}, {"member": "cell 4, site 73, O 87 (In3Zn)", "note": "Its form leaves a lasting rearrangement of the film.", "r²SCAN": -0.23, "LAK": -0.25, "HSE06": -0.25}, {"r²SCAN": 0.25, "LAK": 0.26, "HSE06": 0.25}, {"member": "cell 5, site 79, O 159 (In2Zn2)", "note": "Its form is shallow in r²SCAN, and may ionise in a larger cell.", "LAK": -0.22}, {"member": "cell 5, site 82, O 133 (In3Zn)", "r²SCAN": -0.2, "LAK": -0.24, "HSE06": -0.2}, {"member": "cell 5, site 86, O 122 (In3)", "note": "Its form leaves a lasting rearrangement of the film.", "LAK": -0.56}, {"member": "cell 6, site 148, O 83 (InGaZn2)", "r²SCAN": 0.37, "LAK": 0.36, "HSE06": 0.38}, {"member": "cell 6, site 90, O 117 (InGaZn2)", "r²SCAN": 0.41, "LAK": 0.4, "HSE06": 0.41}, {"note": "Its form leaves a lasting rearrangement of the film.", "r²SCAN": 0.07, "LAK": 0.01, "HSE06": 0.05}, {"member": "cell 7, site 112, O 130 (InGa2Zn)", "note": "Its form is shallow in r²SCAN, and may ionise in a larger cell.", "r²SCAN": 0.01, "LAK": -0.04, "HSE06": -0.02}, {"LAK": -0.55, "HSE06": -0.55}, {"r²SCAN": 0.72, "LAK": 0.72, "HSE06": 0.74}]}, {"quantity": "the O 1s shift of the most changed O within 4 Å at charge +2, with the hole, in eV", "methods_and_checks": ["Plane-wave PAW DFT in VASP 6.6.1, with the potentials In_d, Ga_d_GW, Zn, O and H, at 450 eV, in a periodic amorphous cell of about 72 metal atoms, made self-consistent at the one k-point (¼, ¼, ¼). Each run begins with a rough one in PBEsol, which in a charged cell gives a BRMIX warning, as it starts from neutral atoms. Every run is a single point at a structure that r²SCAN relaxed in our DFT code, in a cell that a learned potential had quenched. A defect's structure is a minimum from a search about one site. It needn't be the lowest there, nor its charge the stable one. The cell has one defect for about 100 O, and a uniform background cancels any charge. Its O are matched to the perfect film's by the least movement, which also names any vacant site, and a distance from the defect is from the nearest of that site and its H. r²SCAN and LAK are meta-GGAs, and HSE06 is a screened hybrid. A shift is a core electron's binding energy, as XPS sees it, less its element's mean in the perfect cell. An initial-state shift has no hole, and is that of the depth of r²SCAN's 1s level, for the metals too. A shift with the hole comes from the cost in total energy of taking an electron from one atom's O 1s, In 3d, Ga 2p or Zn 2p shell and out of the cell, while the valence electrons relax, without spin, and the atoms and the other core electrons are held. That cost less the 1s level's depth is set against its mean over eight O, or two atoms of that metal, drawn at random from the perfect cell, and the difference is added to the initial-state shift. A defect's cell is aligned with the perfect one on the levels of the half of the atoms that lie furthest from the defect. The atoms described are any hydroxyl's O, the nearest metal to any H on metal and, where electrons are trapped, the nearby metal or pair of metals whose spheres gain most s electrons in r²SCAN. Beside an H, those must also match the metals that hold the electrons in our DFT code. If that leaves no O or no metal, the most changed one is added, which is that within 4 Å whose 1s level the defect moves most, up or down. In, Ga and Zn count as bonded to O within 2.65, 2.35 and 2.5 Å, and to H within 2.45, 2.2 and 2.25, and H to O within 1.3. An initial-state shift can have the wrong sign beside a defect: in our first 450 or so defects, r²SCAN's hole added 0.4 to 1.0 eV at a hydroxyl, and took 0.3 to 1.0 eV from a metal with trapped electrons, 0.2 ± 0.1 from a hydride's metal and 0.1 ± 0.2 from an O beside a vacancy. Beside a charged defect that was alone, with no free carriers, the shifts would be roughly 0.2 eV higher for each positive charge and lower for each negative one, which can be 100% of them, and that isn't added. The few drawn atoms leave the zero of the shifts with a hole unsure by about 0.04 eV, or 8% of a shift of 0.5 eV. In five defects' cells, a cutoff of 600 eV or four k-points moved r²SCAN's shifts by at most 0.01 eV, or 2% of their mean size. Between gases, such shifts were within about 5% of those of PySCF with all electrons, though each metal had only two or three gases. No larger cell was tried, and no second code has repeated a film. Against hydroxyls' measured O 1s shifts in eight crystalline hydroxides and oxyhydroxides, r²SCAN's were 14% (0.16 eV) off on average, mostly too small, which passes our bar of 25%. LAK's and HSE06's were 12% off. In amorphous InGaZnO₄, ZnGa₂O₄ and ZnAl₂O₄, seven separations of O 1s from a metal's line, less the same in that metal's own oxide, were 92% (0.23 eV) off in r²SCAN, which misses that bar, though the sources themselves scatter by 0.1 to 0.3 eV. The shifts of metal–metal bonds in GaSe and InSe had the right sign and were 33% too small, but are too few for a test. No shift at a vacancy or a hydride was checked."], "members": [{"note": "Its form lies over another that a wider search found at its site.", "LAK": 0.2}, {"member": "cell 1, site 120, O 107 (InZn3)", "r²SCAN": 0.44, "LAK": 0.43, "HSE06": 0.45}, {"member": "cell 1, site 154, O 96 (In2Ga)", "r²SCAN": 0.25, "HSE06": 0.26}, {"member": "cell 1, site 99, O 164 (In2Zn2)", "r²SCAN": 0.56, "LAK": 0.56, "HSE06": 0.57}, {"member": "cell 2, site 140, O 87 (In2GaZn)", "note": "Its form leaves a lasting rearrangement of the film. Its form lies over another that a wider search found at its site.", "r²SCAN": 0.68, "LAK": 0.68, "HSE06": 0.73}, {"note": "Its form leaves a lasting rearrangement of the film.", "r²SCAN": 0.72, "LAK": 0.74, "HSE06": 0.76}, {"note": "Its form leaves a lasting rearrangement of the film.", "r²SCAN": 0.44, "LAK": 0.46, "HSE06": 0.45}, {"member": "cell 2, site 148, O 144 (InGaZn)", "note": "Its form leaves a lasting rearrangement of the film.", "r²SCAN": 0.01, "LAK": 0.05, "HSE06": 0.01}, {"r²SCAN": -0.47, "LAK": -0.46, "HSE06": -0.46}, {"member": "cell 3, site 135, O 124 (In3)"}, {"member": "cell 3, site 78, O 106 (InGaZn2)", "r²SCAN": 1.21, "LAK": 1.23, "HSE06": 1.27}, {"member": "cell 3, site 82, O 80 (In2Ga)", "r²SCAN": 0.69, "LAK": 0.74, "HSE06": 0.74}, {"r²SCAN": 0.03, "LAK": 0.04, "HSE06": 0.03}, {"note": "Its form leaves a lasting rearrangement of the film.", "r²SCAN": 0.83, "LAK": 0.84, "HSE06": 0.86}, {"member": "cell 4, site 155, O 124 (In3Zn)", "r²SCAN": 0.56, "LAK": 0.57, "HSE06": 0.61}, {"member": "cell 4, site 73, O 87 (In2Zn)", "note": "Its form leaves a lasting rearrangement of the film.", "r²SCAN": 0.2, "LAK": 0.19, "HSE06": 0.19}, {"note": "Its form leaves a lasting rearrangement of the film.", "r²SCAN": 0.07, "LAK": 0.08, "HSE06": 0.05}, {"member": "cell 5, site 79, O 159 (In2Zn2)", "r²SCAN": 0.19}, {"member": "cell 5, site 82, O 109 (In2GaZn)", "r²SCAN": 0.27, "LAK": 0.29, "HSE06": 0.3}, {"member": "cell 5, site 86, O 94 (In2Zn2)", "note": "Its form leaves a lasting rearrangement of the film.", "r²SCAN": 0.82, "LAK": 0.82, "HSE06": 0.89}, {"member": "cell 6, site 148, O 95 (InGaZn)", "r²SCAN": 1.0, "LAK": 1.04, "HSE06": 1.04}, {"member": "cell 6, site 90, O 117 (InGaZn2)", "r²SCAN": 0.08, "LAK": 0.07, "HSE06": 0.09}, {"member": "cell 6, site 94, O 96 (In3Ga)", "note": "Its form leaves a lasting rearrangement of the film.", "r²SCAN": 0.75, "LAK": 0.81, "HSE06": 0.81}, {"member": "cell 6, site 99, O 128 (In2Zn2)", "r²SCAN": 0.76, "LAK": 0.79, "HSE06": 0.79}, {"r²SCAN": 0.49, "HSE06": 0.55}, {"member": "cell 7, site 112, O 130 (In2GaZn)", "r²SCAN": 0.73, "LAK": 0.75, "HSE06": 0.76}, {"note": "Its form relaxes to another structure in HSE06.", "r²SCAN": 0.54, "LAK": 0.56, "HSE06": 0.57}, {"member": "cell 7, site 76, O 117 (In2Zn2)", "note": "Its form leaves a lasting rearrangement of the film."}]}, {"quantity": "the Zn 2p shift of the most changed metal within 4 Å at charge +2, with the hole, in eV", "methods_and_checks": ["Plane-wave PAW DFT in VASP 6.6.1, with the potentials In_d, Ga_d_GW, Zn, O and H, at 450 eV, in a periodic amorphous cell of about 72 metal atoms, made self-consistent at the one k-point (¼, ¼, ¼). Each run begins with a rough one in PBEsol, which in a charged cell gives a BRMIX warning, as it starts from neutral atoms. Every run is a single point at a structure that r²SCAN relaxed in our DFT code, in a cell that a learned potential had quenched. A defect's structure is a minimum from a search about one site. It needn't be the lowest there, nor its charge the stable one. The cell has one defect for about 100 O, and a uniform background cancels any charge. Its O are matched to the perfect film's by the least movement, which also names any vacant site, and a distance from the defect is from the nearest of that site and its H. r²SCAN and LAK are meta-GGAs, and HSE06 is a screened hybrid. A shift is a core electron's binding energy, as XPS sees it, less its element's mean in the perfect cell. An initial-state shift has no hole, and is that of the depth of r²SCAN's 1s level, for the metals too. A shift with the hole comes from the cost in total energy of taking an electron from one atom's O 1s, In 3d, Ga 2p or Zn 2p shell and out of the cell, while the valence electrons relax, without spin, and the atoms and the other core electrons are held. That cost less the 1s level's depth is set against its mean over eight O, or two atoms of that metal, drawn at random from the perfect cell, and the difference is added to the initial-state shift. A defect's cell is aligned with the perfect one on the levels of the half of the atoms that lie furthest from the defect. The atoms described are any hydroxyl's O, the nearest metal to any H on metal and, where electrons are trapped, the nearby metal or pair of metals whose spheres gain most s electrons in r²SCAN. Beside an H, those must also match the metals that hold the electrons in our DFT code. If that leaves no O or no metal, the most changed one is added, which is that within 4 Å whose 1s level the defect moves most, up or down. In, Ga and Zn count as bonded to O within 2.65, 2.35 and 2.5 Å, and to H within 2.45, 2.2 and 2.25, and H to O within 1.3. An initial-state shift can have the wrong sign beside a defect: in our first 450 or so defects, r²SCAN's hole added 0.4 to 1.0 eV at a hydroxyl, and took 0.3 to 1.0 eV from a metal with trapped electrons, 0.2 ± 0.1 from a hydride's metal and 0.1 ± 0.2 from an O beside a vacancy. Beside a charged defect that was alone, with no free carriers, the shifts would be roughly 0.2 eV higher for each positive charge and lower for each negative one, which can be 100% of them, and that isn't added. The few drawn atoms leave the zero of the shifts with a hole unsure by about 0.04 eV, or 8% of a shift of 0.5 eV. In five defects' cells, a cutoff of 600 eV or four k-points moved r²SCAN's shifts by at most 0.01 eV, or 2% of their mean size. Between gases, such shifts were within about 5% of those of PySCF with all electrons, though each metal had only two or three gases. No larger cell was tried, and no second code has repeated a film. Against hydroxyls' measured O 1s shifts in eight crystalline hydroxides and oxyhydroxides, r²SCAN's were 14% (0.16 eV) off on average, mostly too small, which passes our bar of 25%. LAK's and HSE06's were 12% off. In amorphous InGaZnO₄, ZnGa₂O₄ and ZnAl₂O₄, seven separations of O 1s from a metal's line, less the same in that metal's own oxide, were 92% (0.23 eV) off in r²SCAN, which misses that bar, though the sources themselves scatter by 0.1 to 0.3 eV. The shifts of metal–metal bonds in GaSe and InSe had the right sign and were 33% too small, but are too few for a test. No shift at a vacancy or a hydride was checked."], "members": [{"note": "Its form lies over another that a wider search found at its site."}, {"member": "cell 1, site 154, Zn 68 (3 O)", "r²SCAN": 0.61, "LAK": 0.6, "HSE06": 0.73}, {"member": "cell 1, site 99, Zn 55 (4 O)", "r²SCAN": 0.54, "LAK": 0.54, "HSE06": 0.59}, {"member": "cell 2, site 140, Zn 64 (4 O)", "note": "Its form leaves a lasting rearrangement of the film. Its form lies over another that a wider search found at its site.", "r²SCAN": 0.39, "LAK": 0.45, "HSE06": 0.4}, {"note": "Its form leaves a lasting rearrangement of the film.", "r²SCAN": 0.64, "LAK": 0.7, "HSE06": 0.68}, {"r²SCAN": 0.95, "LAK": 0.97, "HSE06": 1.01}, {"member": "cell 3, site 78, Zn 55 (3 O)", "r²SCAN": 0.79, "LAK": 0.77, "HSE06": 0.85}, {"note": "Its form leaves a lasting rearrangement of the film.", "r²SCAN": 0.45, "LAK": 0.49, "HSE06": 0.48}, {"note": "Its form leaves a lasting rearrangement of the film.", "r²SCAN": 0.48, "HSE06": 0.49}, {"member": "cell 6, site 90, Zn 57 (6 O)", "LAK": -0.03}, {"member": "cell 6, site 99, Zn 49 (4 O)", "LAK": 0.62, "HSE06": 0.55}, {"member": "cell 7, site 76, Zn 50 (4 O)", "note": "Its form leaves a lasting rearrangement of the film.", "HSE06": 0.2}]}, {"quantity": "the In 3d shift of the most changed metal within 4 Å at charge +2, with the hole, in eV", "methods_and_checks": ["Plane-wave PAW DFT in VASP 6.6.1, with the potentials In_d, Ga_d_GW, Zn, O and H, at 450 eV, in a periodic amorphous cell of about 72 metal atoms, made self-consistent at the one k-point (¼, ¼, ¼). Each run begins with a rough one in PBEsol, which in a charged cell gives a BRMIX warning, as it starts from neutral atoms. Every run is a single point at a structure that r²SCAN relaxed in our DFT code, in a cell that a learned potential had quenched. A defect's structure is a minimum from a search about one site. It needn't be the lowest there, nor its charge the stable one. The cell has one defect for about 100 O, and a uniform background cancels any charge. Its O are matched to the perfect film's by the least movement, which also names any vacant site, and a distance from the defect is from the nearest of that site and its H. r²SCAN and LAK are meta-GGAs, and HSE06 is a screened hybrid. A shift is a core electron's binding energy, as XPS sees it, less its element's mean in the perfect cell. An initial-state shift has no hole, and is that of the depth of r²SCAN's 1s level, for the metals too. A shift with the hole comes from the cost in total energy of taking an electron from one atom's O 1s, In 3d, Ga 2p or Zn 2p shell and out of the cell, while the valence electrons relax, without spin, and the atoms and the other core electrons are held. That cost less the 1s level's depth is set against its mean over eight O, or two atoms of that metal, drawn at random from the perfect cell, and the difference is added to the initial-state shift. A defect's cell is aligned with the perfect one on the levels of the half of the atoms that lie furthest from the defect. The atoms described are any hydroxyl's O, the nearest metal to any H on metal and, where electrons are trapped, the nearby metal or pair of metals whose spheres gain most s electrons in r²SCAN. Beside an H, those must also match the metals that hold the electrons in our DFT code. If that leaves no O or no metal, the most changed one is added, which is that within 4 Å whose 1s level the defect moves most, up or down. In, Ga and Zn count as bonded to O within 2.65, 2.35 and 2.5 Å, and to H within 2.45, 2.2 and 2.25, and H to O within 1.3. An initial-state shift can have the wrong sign beside a defect: in our first 450 or so defects, r²SCAN's hole added 0.4 to 1.0 eV at a hydroxyl, and took 0.3 to 1.0 eV from a metal with trapped electrons, 0.2 ± 0.1 from a hydride's metal and 0.1 ± 0.2 from an O beside a vacancy. Beside a charged defect that was alone, with no free carriers, the shifts would be roughly 0.2 eV higher for each positive charge and lower for each negative one, which can be 100% of them, and that isn't added. The few drawn atoms leave the zero of the shifts with a hole unsure by about 0.04 eV, or 8% of a shift of 0.5 eV. In five defects' cells, a cutoff of 600 eV or four k-points moved r²SCAN's shifts by at most 0.01 eV, or 2% of their mean size. Between gases, such shifts were within about 5% of those of PySCF with all electrons, though each metal had only two or three gases. No larger cell was tried, and no second code has repeated a film. Against hydroxyls' measured O 1s shifts in eight crystalline hydroxides and oxyhydroxides, r²SCAN's were 14% (0.16 eV) off on average, mostly too small, which passes our bar of 25%. LAK's and HSE06's were 12% off. In amorphous InGaZnO₄, ZnGa₂O₄ and ZnAl₂O₄, seven separations of O 1s from a metal's line, less the same in that metal's own oxide, were 92% (0.23 eV) off in r²SCAN, which misses that bar, though the sources themselves scatter by 0.1 to 0.3 eV. The shifts of metal–metal bonds in GaSe and InSe had the right sign and were 33% too small, but are too few for a test. No shift at a vacancy or a hydride was checked."], "members": [{"member": "cell 1, site 120, In 34 (4 O)", "r²SCAN": 0.56, "LAK": 0.57, "HSE06": 0.62}, {"member": "cell 2, site 140, from a later search, In 35 (6 O)", "note": "Its form leaves a lasting rearrangement of the film.", "r²SCAN": 0.23, "LAK": 0.24, "HSE06": 0.23}, {"member": "cell 2, site 148, In 11 (5 O)", "note": "Its form leaves a lasting rearrangement of the film.", "r²SCAN": 0.48, "LAK": 0.48, "HSE06": 0.54}, {"member": "cell 3, site 135, In 14 (4 O)", "r²SCAN": 0.84, "LAK": 0.86, "HSE06": 0.98}, {"member": "cell 3, site 82, In 18 (5 O)", "r²SCAN": 0.46, "LAK": 0.46}, {"r²SCAN": -0.03, "LAK": -0.04, "HSE06": -0.01}, {"member": "cell 4, site 155, In 17 (5 O)", "r²SCAN": 0.47, "LAK": 0.49}, {"member": "cell 4, site 73, In 24 (5 O)", "note": "Its form leaves a lasting rearrangement of the film.", "r²SCAN": 0.32, "LAK": 0.33, "HSE06": 0.34}, {"member": "cell 5, site 79, In 8 (5 O)", "r²SCAN": 0.73, "LAK": 0.75, "HSE06": 0.79}, {"member": "cell 5, site 82, In 13 (5 O)", "r²SCAN": 0.44, "LAK": 0.44, "HSE06": 0.49}, {"member": "cell 5, site 86, In 10 (5 O)", "note": "Its form leaves a lasting rearrangement of the film.", "r²SCAN": 0.35, "LAK": 0.37, "HSE06": 0.42}, {"member": "cell 6, site 148, In 28 (4 O)", "r²SCAN": 0.68, "LAK": 0.71, "HSE06": 0.75}, {"member": "cell 6, site 94, In 29 (5 O)", "note": "Its form leaves a lasting rearrangement of the film.", "r²SCAN": 0.35, "LAK": 0.39, "HSE06": 0.38}, {"r²SCAN": 0.57, "LAK": 0.59, "HSE06": 0.62}, {"member": "cell 7, site 112, In 22 (6 O)"}, {"note": "Its form relaxes to another structure in HSE06.", "r²SCAN": 0.29, "LAK": 0.3, "HSE06": 0.33}]}, {"quantity": "the Ga 2p shift of a metal with a share of the trapped electrons at charge 0, with the hole, in eV", "methods_and_checks": ["Plane-wave PAW DFT in VASP 6.6.1, with the potentials In_d, Ga_d_GW, Zn, O and H, at 450 eV, in a periodic amorphous cell of about 72 metal atoms, made self-consistent at the one k-point (¼, ¼, ¼). Each run begins with a rough one in PBEsol, which in a charged cell gives a BRMIX warning, as it starts from neutral atoms. Every run is a single point at a structure that r²SCAN relaxed in our DFT code, in a cell that a learned potential had quenched. A defect's structure is a minimum from a search about one site. It needn't be the lowest there, nor its charge the stable one. The cell has one defect for about 100 O, and a uniform background cancels any charge. Its O are matched to the perfect film's by the least movement, which also names any vacant site, and a distance from the defect is from the nearest of that site and its H. r²SCAN and LAK are meta-GGAs, and HSE06 is a screened hybrid. A shift is a core electron's binding energy, as XPS sees it, less its element's mean in the perfect cell. An initial-state shift has no hole, and is that of the depth of r²SCAN's 1s level, for the metals too. A shift with the hole comes from the cost in total energy of taking an electron from one atom's O 1s, In 3d, Ga 2p or Zn 2p shell and out of the cell, while the valence electrons relax, without spin, and the atoms and the other core electrons are held. That cost less the 1s level's depth is set against its mean over eight O, or two atoms of that metal, drawn at random from the perfect cell, and the difference is added to the initial-state shift. A defect's cell is aligned with the perfect one on the levels of the half of the atoms that lie furthest from the defect. The atoms described are any hydroxyl's O, the nearest metal to any H on metal and, where electrons are trapped, the nearby metal or pair of metals whose spheres gain most s electrons in r²SCAN. Beside an H, those must also match the metals that hold the electrons in our DFT code. If that leaves no O or no metal, the most changed one is added, which is that within 4 Å whose 1s level the defect moves most, up or down. In, Ga and Zn count as bonded to O within 2.65, 2.35 and 2.5 Å, and to H within 2.45, 2.2 and 2.25, and H to O within 1.3. An initial-state shift can have the wrong sign beside a defect: in our first 450 or so defects, r²SCAN's hole added 0.4 to 1.0 eV at a hydroxyl, and took 0.3 to 1.0 eV from a metal with trapped electrons, 0.2 ± 0.1 from a hydride's metal and 0.1 ± 0.2 from an O beside a vacancy. Beside a charged defect that was alone, with no free carriers, the shifts would be roughly 0.2 eV higher for each positive charge and lower for each negative one, which can be 100% of them, and that isn't added. The few drawn atoms leave the zero of the shifts with a hole unsure by about 0.04 eV, or 8% of a shift of 0.5 eV. In five defects' cells, a cutoff of 600 eV or four k-points moved r²SCAN's shifts by at most 0.01 eV, or 2% of their mean size. Between gases, such shifts were within about 5% of those of PySCF with all electrons, though each metal had only two or three gases. No larger cell was tried, and no second code has repeated a film. Against hydroxyls' measured O 1s shifts in eight crystalline hydroxides and oxyhydroxides, r²SCAN's were 14% (0.16 eV) off on average, mostly too small, which passes our bar of 25%. LAK's and HSE06's were 12% off. In amorphous InGaZnO₄, ZnGa₂O₄ and ZnAl₂O₄, seven separations of O 1s from a metal's line, less the same in that metal's own oxide, were 92% (0.23 eV) off in r²SCAN, which misses that bar, though the sources themselves scatter by 0.1 to 0.3 eV. The shifts of metal–metal bonds in GaSe and InSe had the right sign and were 33% too small, but are too few for a test. No shift at a vacancy or a hydride was checked."], "members": [{"member": "cell 1, site 154, Ga 41 (3 O)", "HSE06": -0.1}, {"r²SCAN": -0.56, "HSE06": -0.63}, {"member": "cell 3, site 135, Ga 45 (3 O)"}, {"member": "cell 3, site 78, Ga 41 (3 O)", "r²SCAN": -0.49, "LAK": -0.5, "HSE06": -0.55}, {"note": "Its form leaves a lasting rearrangement of the film.", "LAK": -0.25, "HSE06": -0.18}, {"member": "cell 7, site 76, Ga 36 (3 O)", "r²SCAN": -0.48}]}]}